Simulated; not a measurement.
{"formula": "C12H8N2O6S", "space_group": "Pmn2_1", "property": "relaxed structure and formation energy", "method": {"name": "r²SCAN+rVV10", "program": "dft", "known_error": "On molecular and organic crystals with hydrogen in our tests, none with a Hubbard U, it put 14 formation energies 0.1 eV per atom below their measured enthalpies, and made volumes 5% too small, on average. Its competing phases and elements may have used any of our builds. Put on one zero, their energies agreed within 0.13 meV per atom in nine of ten, but about one magnetic run in fifty ended in another state."}, "notes": ["The hull is built from a list of measured and predicted phases of these elements, in the same method. Most of those were relaxed by a learned potential and then loosely by DFT, which in a few left the potential's cell as it was.", "The formation energy leaves out zero-point energy, which matters with so much hydrogen.", "The cohesive energy is relative to free atoms, and not to free molecules.", "An organic compound can lie far above the hull and still keep, since its bonds change only over high barriers.", "The groups are judged by their atoms' distances, and leave out bonds to metals.", "A label such as C1 counts that element's sites, in the structure's order.", "The formation energy is relative to graphite, H₂ molecules, O₂ molecules, N₂ molecules and orthorhombic S₈.", "Our list of phases has no other structure of this formula, so none was compared.", "In a crystal of molecules, the gap in r²SCAN+rVV10 was typically 35 to 45% narrower than by G₀W₀ in our tests."], "values": {"formation_energy_eV_per_atom": -0.148, "energy_above_hull_meV_per_atom": 472, "cohesive_energy_eV_per_atom": 5.01, "band_gap_eV": 3.07, "gap_is_direct": false, "least_direct_gap_eV": 3.08, "density_g_per_cm3": 1.7, "volume_Å3_per_atom": 10.36, "magnetic_order": "none", "covalent_groups_of_non_metals_per_formula_unit": {"C12H8N2O6S": 1}, "dimensions_of_bonding": 0, "is_polar": true, "nearest_neighbours_Å": {"C–H": 1.08, "O–N": 1.23, "C–C": 1.39, "O–S": 1.44}, "neighbours": {"C1": "2 C at 1.39 Å (122° apart) and 1 S at 1.77 Å", "C2, C3, C4 and C6": "1 H at 1.08 Å and 2 C at 1.39 Å (C–C–C 117 to 120°)", "C5": "2 C at 1.39 Å and 1 N at 1.46 Å", "H1, H2, H3 and H4": "1 C at 1.08 Å", "O1 and O2": "1 S at 1.44 Å", "O3 and O4": "1 N at 1.23 Å", "N": "2 O at 1.23 Å (124° apart) and 1 C at 1.46 Å", "S": "2 O at 1.44 Å (121° apart) and 2 C at 1.77 Å"}, "lowest_mixture_of_other_formulas": [{"formula": "NH4HCO3", "space_group": "Pccn", "share_of_atoms": 0.517, "formation_energy_eV_per_atom": -0.965, "structure_is_from": "the Materials Project"}, {"formula": "C", "share_of_atoms": 0.328}, {"formula": "C3H3O3N3", "space_group": "C2/c", "share_of_atoms": 0.069, "formation_energy_eV_per_atom": -0.711, "structure_is_from": "the Materials Project"}, {"formula": "CO2", "space_group": "Pa-3", "share_of_atoms": 0.052, "formation_energy_eV_per_atom": -1.384, "structure_is_from": "the Materials Project"}, {"formula": "S", "share_of_atoms": 0.035}], "energy_above_that_mixture_meV_per_atom": 472}, "structure": {"cell": {"a": 19.771, "b": 5.859, "c": 5.19}, "sites": [["C", "4b", 0.071, 0.21, 0], ["C", "4b", 0.0959, 0.4245, 0.0667], ["C", "4b", 0.0993, 0.0822, 0.8029], ["C", "4b", 0.1504, 0.5137, 0.9309], ["C", "4b", 0.1534, 0.177, 0.6713], ["C", "4b", 0.1793, 0.3911, 0.7307], ["H", "4b", 0.0729, 0.5209, 0.2217], ["H", "4b", 0.0796, 0.9166, 0.7502], ["H", "4b", 0.1705, 0.679, -0.0171], ["H", "4b", 0.2212, 0.4601, 0.622], ["O", "2a", 0, 0.2035, 0.4199], ["O", "2a", 0, 0.8555, 0.1385], ["O", "4b", 0.1606, 0.8571, 0.4137], ["O", "4b", 0.2264, 0.1419, 0.3269], ["N", "4b", 0.1824, 0.0493, 0.4564], ["S", "2a", 0, 0.1005, 0.1673]], "relaxed_in": "r²SCAN+rVV10", "before_relaxation": {"source": "a measured one from the Crystallography Open Database", "space_group": "Pmn2_1", "cell": {"a": 20.26, "b": 5.938, "c": 5.377}, "sites": [["C", "4b", 0.0693, 0.1978, 0], ["C", "4b", 0.0936, 0.4066, 0.0759], ["C", "4b", 0.098, 0.0791, 0.8076], ["C", "4b", 0.1473, 0.4956, 0.9526], ["C", "4b", 0.1516, 0.1743, 0.691], ["C", "4b", 0.1768, 0.3828, 0.7609], ["H", "4b", 0.0741, 0.4842, 0.2068], ["H", "4b", 0.0816, 0.9397, 0.7585], ["H", "4b", 0.1638, 0.6351, 0.0009], ["H", "4b", 0.213, 0.4442, 0.6789], ["O", "2a", 0, 0.1705, 0.4032], ["O", "2a", 0, 0.8437, 0.112], ["O", "4b", 0.162, 0.8657, 0.434], ["O", "4b", 0.2268, 0.146, 0.3704], ["N", "4b", 0.1825, 0.0542, 0.4832], ["S", "2a", 0, 0.0825, 0.1544]]}}, "measured": ["Measured at 294 K: a = 20.260 Å, b = 5.938 Å and c = 5.377 Å (Yao et al., Acta Crystallographica E, 2008; COD 2219033). The relaxed volume is 7.1% smaller. In the measured cell, the relaxed fractional coordinates put every atom within 0.30 Å of its measured place."], "notes_on_the_results": {"notes": ["DFT reaches this structure both by itself and after a learned potential has taken the relaxation's first steps. No distortion of lower symmetry was looked for, except any that an order of spins or orbitals brings, so the crystal may be unstable against one.", "Its volume ends 7% smaller than in the measured structure from which it began. The calculation leaves out thermal and zero-point expansion.", "The strongest bonds, judged by their lengths, form separate C₁₂H₈O₆N₂S groups, and the shortest contact between those is H–H at 2.40 Å. Between atoms other than H it is O–N at 2.86 Å.", "No moments survive from a start with parallel spins.", "The band gap is indirect, from a point near k = (0.17, 0.39, 0.33) to the zone-boundary point k = (0, 0.5, 0.5). At their nearest, the two edges' k-points lie 0.24 Å⁻¹ apart. The least direct gap lies at the zone-boundary point k = (0, 0.5, 0.5). Here k is in the reciprocal axes of the conventional cell."]}, "run_times": {"relaxation_and_ground_state": ["The learned potential PET-MAD, first guess at the structure, which DFT may not use (58 atoms): 57 s on 4 vCPUs (AMD EPYC).", "r²SCAN+rVV10 single point, 2 runs (58 atoms, 16 k-points, spin-polarised): 11 to 32 s each on 16 vCPUs.", "r²SCAN+rVV10 relaxation, 4 runs (58 atoms): from 12 s (12 k-points, 7 steps) to 47 s (16 k-points, 12 steps) on 16 vCPUs, summing to 1.9 min.", "r²SCAN+rVV10 single point with band energies, 2 runs (58 atoms, 16 k-points): 26 s (bands at 26 k-points) and 28 s (bands at 31 k-points) on 16 vCPUs (Intel Xeon).", "Together these used 60 vCPU-minutes."]}}